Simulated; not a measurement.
{"reaction": "HfCp(OiPr)3 → HfCpH(OiPr)2 + Me2CO", "what": "β-Hydride elimination from OiPr in (cyclopentadienyl)triisopropoxohafnium, in the gas", "ligands": {"Cp": "cyclopentadienyl", "OiPr": "isopropoxo"}, "about": "Each species is calculated as one uncharged molecule in vacuum, in its lowest form found, whatever its form in a real solid, liquid or vapour. Molecules are chosen to fill series, and some have never been made.", "series": ["β-Hydride elimination from OiPr in MCp(OiPr)3, in the gas", "β-Hydride elimination from X in HfCpX3, in the gas", "β-Hydride elimination from OiPr in Hf(OiPr)3Z, in the gas"], "method": {"program": "The DFT code, in Gaussian basis sets, with all electrons and scalar relativity (X2C).", "structures": "Shapes, conformers and spins were searched with the learned potential OrbMol-v2. The lowest few of each spin were then relaxed in PBE0-D3(BJ), which also gave the harmonic vibrations. That used x2c-TZVPPall on C and H, and the energies' basis on other atoms.", "energies": "Single points on those structures, each with a search for lower electronic states, in x2c-TZVPPall (quadruple zeta from K on) with added diffuse functions, and with no counterpoise correction. Open shells are unrestricted, and so is a singlet where that lowers it. Each species has the spin that is lowest in ωB97M-V, which is the main method. ωB97M(2) is a double hybrid.", "thermal_terms": "An ideal gas at 1 bar, of rigid rotors with PBE0-D3(BJ)'s unscaled harmonic vibrations. The entropy of modes under about 100 cm⁻¹ is damped by Grimme's formula. Only one conformer counts, so entropies and free energies of floppy molecules are rough. All the methods share these terms, and the spin–orbit shift.", "charges_and_bond_orders": "Intrinsic charges and spin populations come from the DFT code's own form of intrinsic atomic orbitals, and bond orders are Wiberg–Mayer indices in similar orbitals.", "spin_orbit_coupling": "Its shift is that of self-consistent two-component PBE0, in a triple-zeta basis with spin–orbit core potentials on heavy atoms. A light degenerate radical has its first-order lowering instead, and a free F, Cl or Br atom has its hydride's shift plus that lowering (an atom's from the DFT code's built-in PBE atom)."}, "check_against_measurements": "This kind of step is unchecked, as the check had no such case. On 16 measured enthalpies of reductive elimination (of H2, CH4, SiH4 or a halogen, mostly from groups 13 and 14), ωB97M-V is off by a mean of 11 kJ/mol (3.7%), and passes the marks that were set beforehand.", "check_of_the_search": "Of 139 random reactions that were searched again, with 2.5 times the effort and other random starts, 0 of 263 species and 2 of 32 saddles came out over 4 kJ/mol lower. The largest fall in a barrier was 41 kJ/mol (13%). The reaction enthalpies moved by a mean of 0.1 kJ/mol (0.04%). That leaves out 1 whose repeat hadn't ended.", "products_less_reactants": {"enthalpy_at_298_K_kJ_per_mol": {"ωB97M-V": 197.9, "PBE0-D3(BJ)": 201.5, "r²SCAN-D4": 202.4, "ωB97M(2)": 201.6}, "agreement": "The 4 values agree on its sign. They span 4 kJ/mol, or 2% of ωB97M-V's.", "its_parts_kJ_per_mol": {"ωB97M-V electronic energy": 216.2, "spin–orbit shift": -0.2, "PBE0-D3(BJ) zero-point energy": -18.5, "heating to 298 K": 0.4}, "PBE0-D3(BJ)_entropy_at_298_K_J_per_mol_K": 180, "ωB97M-V_Gibbs_energy_at_1_bar_kJ_per_mol": {"298 K": 144, "500 K": 106, "700 K": 67}, "D3(BJ)_dispersion's_part_of_PBE0's_value_kJ_per_mol": 15.4}, "barrier": {"path": "One step, in the reactant's spin, in which a hydrogen moves from the ligand's β carbon to the centre, through a four-membered ring. No other mechanism was searched, and one may be faster.", "search": "It's the lowest found in 48 tries with the learned potential OrbMol-v2, refined in PBE0-D3(BJ). It was followed downhill to both sides in PBE0-D3(BJ) too. ", "check_against_measurements": "This reaction counts as unchecked, as the check had too few cases like it. A check on 9 measured activation energies (of β-hydride elimination from alkyls of B, Al and Ga, and of the decay of SiH4, Si2H6 and GeH4) missed its marks, as only 5 gave a saddle in PBE0. With ωB97M-V added for such saddles, 9 of the same cases give one, and ωB97M-V is off by a mean of 10 kJ/mol (6.3%), and most on Si2H6, whose saddle lies under its products. Its changes between like molecules are 83% off, and too few are clear for a verdict.", "notes": ["In enthalpy the saddle lies below the separate products, so parting those takes more than this barrier."], "from_the_separate_reactants_to_the_saddle_without_tunnelling": {"enthalpy_at_298_K_kJ_per_mol": {"ωB97M-V": 189.8, "PBE0-D3(BJ)": 199.3, "r²SCAN-D4": 194.2, "ωB97M(2)": 195.2}, "agreement": "The 4 values agree on its sign. They span 10 kJ/mol, or 5% of ωB97M-V's.", "its_parts_kJ_per_mol": {"ωB97M-V electronic energy": 205.8, "spin–orbit shift": -0.1, "PBE0-D3(BJ) zero-point energy": -15.4, "heating to 298 K": -0.5}, "PBE0-D3(BJ)_entropy_at_298_K_J_per_mol_K": 2, "ωB97M-V_Gibbs_energy_at_1_bar_kJ_per_mol": {"298 K": 189, "500 K": 188, "700 K": 187}, "D3(BJ)_dispersion's_part_of_PBE0's_value_kJ_per_mol": -7.6}, "saddle_in_PBE0-D3(BJ)": {"imaginary_wavenumber_cm⁻¹": 101, "breaking": [{"bond": "C–H", "length_Å": 2.177, "order": 0.08}, {"bond": "Hf–O", "length_Å": 2.532, "order": 0.2}], "forming": [{"bond": "Hf–H", "length_Å": 1.887, "order": 0.67}], "moving_hydrogen's_intrinsic_charge_e": -0.34, "centre's_intrinsic_charge_e": 1.36, "atoms_Å": "Hf 0.000 0.000 0.000; C 0.170 2.231 1.225; C 0.243 1.199 2.180; C -1.017 0.551 2.218; C -1.856 1.177 1.282; C -1.119 2.203 0.651; H 0.978 2.882 0.935; H 1.103 0.949 2.783; H -1.276 -0.297 2.833; H -2.864 0.880 1.040; H -1.487 2.859 -0.122; C -0.629 -3.360 -1.459; C -1.246 -2.949 -0.133; C -0.638 -3.711 1.031; O -1.093 -1.577 0.074; H -1.065 -2.779 -2.273; H 0.448 -3.177 -1.438; H -0.798 -4.420 -1.658; H -2.323 -3.163 -0.168; H -1.101 -3.402 1.970; H 0.432 -3.503 1.089; H -0.781 -4.787 0.913; C 0.317 2.658 -2.943; C 1.076 1.500 -2.372; C 1.433 0.392 -3.317; O 1.562 1.556 -1.245; H 0.972 3.177 -3.652; H -0.560 2.315 -3.490; H 0.028 3.349 -2.156; H -0.711 0.464 -1.685; H 1.795 -0.476 -2.771; H 2.236 0.760 -3.967; H 0.589 0.118 -3.948; C 3.535 -2.402 -0.258; C 3.091 -0.975 0.009; C 3.661 -0.438 1.308; O 1.698 -0.921 0.033; H 3.202 -3.058 0.550; H 3.106 -2.768 -1.192; H 4.623 -2.466 -0.330; H 3.447 -0.334 -0.810; H 3.353 0.599 1.456; H 4.752 -0.473 1.301; H 3.301 -1.032 2.151"}}, "rates": {"method": "Transition-state theory for this one path, with no tunnelling or recrossing. It's capped where the step or its reverse would outrun the collisions of hard spheres 5 Å across. It's the forward rate alone, in the high-pressure limit, so a small molecule at a reactor's pressure can be far slower, and a surface far faster. The rates aren't checked against measurements, and an error of 10 kJ/mol changes one 8-fold at 300 °C. The methods share their entropies, whose error can be tenfold too, and isn't in the spread.", "200 °C": {"log10_of_the_rate_per_s": {"ωB97M-V": -7.8, "PBE0-D3(BJ)": -8.8, "r²SCAN-D4": -8.3, "ωB97M(2)": -8.4}, "spread_across_methods_in_powers_of_ten": 1.1, "in_ωB97M-V": {"set_by": "the saddle", "ΔH_kJ_per_mol": 190, "log10_of_the_prefactor_of_exp(−ΔH/RT)_per_s": 13.2}}, "300 °C": {"log10_of_the_rate_per_s": {"ωB97M-V": -4.0, "PBE0-D3(BJ)": -4.9, "r²SCAN-D4": -4.4, "ωB97M(2)": -4.5}, "spread_across_methods_in_powers_of_ten": 0.9, "in_ωB97M-V": {"set_by": "the saddle", "ΔH_kJ_per_mol": 190, "log10_of_the_prefactor_of_exp(−ΔH/RT)_per_s": 13.3}}, "400 °C": {"log10_of_the_rate_per_s": {"ωB97M-V": -1.4, "PBE0-D3(BJ)": -2.1, "r²SCAN-D4": -1.7, "ωB97M(2)": -1.8}, "spread_across_methods_in_powers_of_ten": 0.7, "in_ωB97M-V": {"set_by": "the saddle", "ΔH_kJ_per_mol": 190, "log10_of_the_prefactor_of_exp(−ΔH/RT)_per_s": 13.4}}}, "species": [{"species": "HfCp(OiPr)3", "name": "(cyclopentadienyl)triisopropoxohafnium", "formula": "C14H26HfO3", "spin": "singlet", "starts_relaxed": {"by the learned potential": 48, "by DFT, until clearly higher": 2}, "in_PBE0-D3(BJ)": {"bonds_to_the_centre": [{"ligand": "Cp", "count": 1, "binds": "by 5 of its 5 possible donor atoms", "distances_Å": {"Hf–C": [2.51, 2.521, 2.523, 2.524, 2.525]}, "sum_of_those_bonds'_orders": 1.04, "ligand's_intrinsic_charge_e": -0.39}, {"ligand": "OiPr", "count": 3, "distances_Å": {"Hf–O": 1.927}, "bond_order": 0.98, "relaxed_force_constant_N_per_m": 338, "ligand's_intrinsic_charge_e": -0.36}], "angles_degrees": {"Cp–Hf–O": [112, 114], "O–Hf–O": [105]}, "centre's_charge_e": {"intrinsic": 1.48, "Bader": 2.55}, "dipole_moment_D": 1.22, "highest_filled_level_eV": -6.91, "orbital_gap_eV": 6.65, "zero_point_energy_kJ_per_mol": 990.9, "entropy_at_298_K_J_per_mol_K": 682, "strongest_harmonic_infrared_bands_[cm⁻¹,km/mol]": [[818, 204], [1048, 377], [1205, 1015], [2962, 165], [3130, 240]], "atoms_Å": "Hf 0.000 0.000 0.000; C -1.849 1.274 1.123; C -0.781 2.187 0.982; C 0.279 1.749 1.799; C -0.136 0.568 2.457; C -1.451 0.279 2.045; H -2.799 1.324 0.614; H -0.770 3.053 0.338; H 1.247 2.218 1.893; H 0.460 -0.018 3.141; H -2.043 -0.568 2.355; C -1.867 -3.661 -1.179; C -1.588 -2.836 0.063; C -0.758 -3.604 1.077; O -0.938 -1.657 -0.296; H -2.450 -3.082 -1.895; H -0.927 -3.947 -1.655; H -2.422 -4.568 -0.930; H -2.551 -2.574 0.528; H -0.582 -2.997 1.968; H 0.211 -3.863 0.646; H -1.261 -4.524 1.383; C 1.480 2.626 -2.379; C 0.123 1.974 -2.579; C -0.071 1.499 -4.006; O -0.025 0.898 -1.705; H 2.274 1.904 -2.584; H 1.608 3.483 -3.044; H 1.592 2.971 -1.349; H -0.657 2.717 -2.352; H -1.045 1.022 -4.118; H 0.700 0.769 -4.265; H -0.009 2.334 -4.708; C 4.173 -0.106 0.078; C 3.047 -0.603 0.966; C 3.264 -2.037 1.413; O 1.836 -0.499 0.287; H 4.243 -0.727 -0.817; H 3.986 0.923 -0.234; H 5.130 -0.142 0.602; H 3.004 0.037 1.862; H 2.440 -2.368 2.046; H 4.195 -2.136 1.975; H 3.311 -2.695 0.543"}}, {"species": "HfCpH(OiPr)2", "name": "(cyclopentadienyl)hydridodiisopropoxohafnium", "formula": "C11H20HfO2", "spin": "singlet", "starts_relaxed": {"by the learned potential": 40, "by DFT, until clearly higher": 3}, "in_PBE0-D3(BJ)": {"bonds_to_the_centre": [{"ligand": "Cp", "count": 1, "binds": "by 5 of its 5 possible donor atoms", "distances_Å": {"Hf–C": [2.494, 2.496, 2.521, 2.522, 2.531]}, "sum_of_those_bonds'_orders": 1.08, "ligand's_intrinsic_charge_e": -0.36}, {"ligand": "H", "count": 1, "distances_Å": {"Hf–H": 1.843}, "bond_order": 0.82, "relaxed_force_constant_N_per_m": 165, "ligand's_intrinsic_charge_e": -0.32}, {"ligand": "OiPr", "count": 2, "distances_Å": {"Hf–O": 1.907}, "bond_order": 1.07, "relaxed_force_constant_N_per_m": 397, "ligand's_intrinsic_charge_e": -0.31}], "angles_degrees": {"Cp–Hf–H": [104], "Cp–Hf–O": [119], "H–Hf–O": [102], "O–Hf–O": [108]}, "centre's_charge_e": {"intrinsic": 1.31, "Bader": 2.4}, "dipole_moment_D": 2.36, "highest_filled_level_eV": -7.03, "orbital_gap_eV": 6.74, "zero_point_energy_kJ_per_mol": 752.9, "entropy_at_298_K_J_per_mol_K": 566, "strongest_harmonic_infrared_bands_[cm⁻¹,km/mol]": [[820, 192], [1052, 229], [1207, 592], [1235, 241], [1689, 271]], "atoms_Å": "Hf 0.000 0.000 0.000; C 1.184 1.595 1.555; C 0.947 0.405 2.273; C -0.450 0.267 2.439; C -1.072 1.372 1.823; C -0.064 2.189 1.269; H 2.149 1.966 1.246; H 1.699 -0.282 2.631; H -0.951 -0.544 2.946; H -2.136 1.543 1.756; H -0.219 3.103 0.719; H -0.263 1.279 -1.301; C 2.850 -2.808 0.001; C 2.826 -1.487 -0.745; C 3.911 -0.540 -0.265; O 1.570 -0.892 -0.612; H 3.805 -3.318 -0.138; H 2.704 -2.638 1.071; H 2.052 -3.460 -0.355; H 2.984 -1.686 -1.813; H 4.902 -0.971 -0.424; H 3.793 -0.338 0.802; H 3.855 0.406 -0.804; C -3.690 -1.281 0.652; C -2.603 -1.992 -0.134; C -2.202 -3.307 0.508; O -1.483 -1.169 -0.266; H -3.942 -0.332 0.178; H -3.350 -1.079 1.671; H -4.593 -1.891 0.707; H -2.981 -2.197 -1.144; H -3.053 -3.988 0.567; H -1.830 -3.132 1.521; H -1.412 -3.787 -0.070"}}, {"species": "Me2CO", "name": "acetone", "formula": "C3H6O", "smiles": "CC(C)=O", "spin": "singlet"}], "run_times": ["search over shapes, conformers and spins, with the learned potential OrbMol-v2, 3 runs (10 to 44 atoms): 17 to 1,005 s each on 4 vCPUs (AMD EPYC, Intel Xeon).", "PBE0-D3(BJ) relaxations and vibrations, in the DFT code (44 atoms): 974 s on 32 vCPUs (Intel Xeon).", "single points in four functionals, with PBE0's charges and bond orders, in the DFT code, 2 runs (44 atoms): 306 to 374 s each on 32 vCPUs (AMD EPYC, Intel Xeon).", "PBE0-D3(BJ) relaxations and vibrations, in the DFT code (34 atoms): 809 s on 16 vCPUs (AMD EPYC).", "single points in four functionals, with PBE0's charges and bond orders, in the DFT code (34 atoms): 339 s on 16 vCPUs (AMD EPYC).", "PBE0-D3(BJ) relaxations and vibrations, in the DFT code (10 atoms): 15 s on 4 vCPUs (AMD EPYC).", "single points in four functionals, with PBE0's charges and bond orders, in the DFT code (10 atoms): 29 s on 4 vCPUs (AMD EPYC).", "PBE0 single points without and with spin–orbit coupling, in the DFT code, 3 runs (34 to 44 atoms): 33 to 52 s each on 16 vCPUs (AMD EPYC).", "PBE0 single points without and with spin–orbit coupling, in the DFT code (10 atoms): 5 s on 4 vCPUs (AMD EPYC).", "search for the saddle point, with the learned potential OrbMol-v2 (44 atoms): 2,362 s on 4 vCPUs (AMD EPYC).", "PBE0-D3(BJ) saddle search and vibrations, in the DFT code (44 atoms): 2,175 s on 32 vCPUs (Intel Xeon)."]}